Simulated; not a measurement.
{"property": "binding energies and charge levels of a defect pair", "host": "α-quartz SiO₂", "formula": "SiO2", "space_group": "P3_221", "defect": "As on a site of Si next to As on a site of Si", "symbol": "As_Si–As_Si", "method": "The defects' values and the gaps are calculated by DFT, and not measured. The main ones are the hybrid HSE06's, with PBE0's and r²SCAN's beside them where those were obtained. The program is the DFT code, a plane-wave PAW code, at 420 eV, with one mean-value k-point in each supercell. In every functional the cell is held at r²SCAN's lattice, and the host's sites and the distances between them are r²SCAN's. At each charge r²SCAN relaxed many starts in the small cell (sites, bonds made or broken, spins and random moves), and the best of those in the main cell. HSE06 then relaxed the best few at the charges that might be stable, with further starts where a carrier might settle on one atom. PBE0, whose gap is wider, relaxed HSE06's lowest states again. Charged cells have Kumagai and Oba's correction (Phys. Rev. B 89, 195205), by our own code, with the static permittivity. Band edges are the perfect crystal's in the same functional, a hybrid's from a coarse mesh plus r²SCAN's change to a fine one, and they aren't shifted to the measured gap. As a check of the size, r²SCAN's lowest structures were relaxed again in the large cell. There is no spin–orbit coupling, dispersion term or vibrational energy. Each run's spin is collinear and fixed. Open shells with no net spin were tried only on dangling bonds in a covalent crystal, or where some moments had turned over by themselves. Holes on separate anions were mostly tried only with parallel spins, so their net spin is undecided.", "known_error": "Against 60 measured levels of pairs, most of them in Si and none a deep one in an oxide, this method's HSE06 missed by 0.09 eV on average and by at most 0.42, so close levels or spins may be in the wrong order, and 14 of the 60 came out metastable or at or beyond a band's edge. Against 18 measured binding energies HSE06 missed by 0.21 eV on average and by at most 0.74, nearly always binding too strongly. Other functionals' values weren't checked against measurements. Levels in wide-gap oxides and nitrides are probably less sure, since they move with the share of exact exchange. The large cell moved about 95% of r²SCAN's levels and bindings by 0.09 eV or less, though it tends to move a layered host's further. Searching 61 defects again, with three times the random moves, found a lower state in HSE06 for 5 of them, by 0.2 to 0.5 eV, and at 7 of 183 stable charges.", "definitions": "The two parts are nearest neighbours of their kinds of site, and an interstitial lies beside its partner or on an atom beside it. A binding energy is the separate parts' energy less the pair's, so it's positive where they attract. At a fixed charge the parts share it in the cheapest way that their counted states allow, which may leave a hole (h⁺) or an electron (e⁻) to the crystal. At a given Fermi level each has its own stable charge, and electrons come and go at that level. A neutral defect is the lowest of its neutral state and its charged ones with their carriers given to the crystal, at the band's edge or self-trapped. Each charge has the lowest sites, shape and spin that were found for it, so a level may join states on unlike sites. Levels are thermodynamic. Stable charges, structures and unlabelled values are HSE06's. A level at or just beyond an edge is of a localised state, and may lie inside the real gap, above all where HSE06's is too narrow. Another functional's values are for the same charges, from its own valence band, and may lie outside its own gap. They're left out where no such state was obtained in it, or its lowest isn't counted. A state isn't counted if a carrier has over 30% of its weight spread on the far half of the atoms, so shallow, hydrogen-like levels are missing, and such a donor or acceptor shows as charged across the gap. Nor is one in which the host breaks down at an extreme charge, by joining its anions with more holes than the parts bring or by further atoms leaving their sites, though most that have a milder charge's shape do count, as do most pairs with v_O at +2. Such states weren't searched in full. A state's energy is its cell's less the perfect cell's, with its electrons exchanged at the valence band's top and no reservoir for its atoms. Its nearest atoms are in Å from its middle. An atom's moment is the spin in its share of the cell, which can be a neighbour's dangling bond's. A small v is a vacancy.", "notes_with_values_in_HSE06_unless_they_name_another_method": ["Some of these results are doubtful; see the notes after them."], "band_gap_eV": {"HSE06": 7.78, "PBE0": 8.55, "r2SCAN": 6.6}, "binding_energies": {"at_fixed_charge": [{"reaction": "As_Si(+1) + As_Si(+1) → As_Si–As_Si(+2)", "binding_eV": {"HSE06": -1.12, "PBE0": -1.12, "r2SCAN": -1.09, "r2SCAN_in_the_large_cell": -1.07}}, {"reaction": "As_Si(-1) + As_Si(+1) → As_Si–As_Si(0)", "binding_eV": {"HSE06": 2.0, "PBE0": 2.0, "r2SCAN": 2.01, "r2SCAN_in_the_large_cell": 1.99}}, {"reaction": "As_Si(-1) + As_Si(-1) → As_Si–As_Si(-2)", "binding_eV": {"HSE06": 0.53, "PBE0": 0.53, "r2SCAN": 0.5, "r2SCAN_in_the_large_cell": 0.54}}], "by_fermi_level_in_HSE06": [{"fermi_level": "the valence band's top", "reaction": "As_Si(+1) + As_Si(+1) → As_Si–As_Si(+2)", "binding_eV": {"HSE06": -1.12}}, {"fermi_level": "mid-gap", "reaction": "As_Si(+1) + As_Si(+1) + 2 e⁻ → As_Si–As_Si(0)", "binding_eV": {"HSE06": 1.0}}, {"fermi_level": "the conduction band's bottom", "reaction": "As_Si(-1) + As_Si(-1) → As_Si–As_Si(-2)", "binding_eV": {"HSE06": 0.53}}], "between_neutral_defects_in_HSE06": {"binding_eV": {"HSE06": 2.11}, "with_their_carriers_in_the_crystal": []}}, "stable_charges_in_HSE06": [2, 0, -2], "charge_transition_levels": [{"transition": "(+2/0)", "above_valence_band_eV": {"HSE06": 2.83, "PBE0": 3.22, "r2SCAN": 1.92, "r2SCAN_in_the_large_cell": 1.94}, "below_conduction_band_in_HSE06_eV": 4.95}, {"transition": "(0/-2)", "above_valence_band_eV": {"HSE06": 5.13, "PBE0": 5.52, "r2SCAN": 4.22, "r2SCAN_in_the_large_cell": 4.2}, "below_conduction_band_in_HSE06_eV": 2.66}], "levels_of_metastable_charges_between": [{"transition": "(+2/+1)", "above_valence_band_eV": {"HSE06": 2.98, "r2SCAN": 1.98}, "below_conduction_band_in_HSE06_eV": 4.8}, {"transition": "(+1/0)", "above_valence_band_eV": {"HSE06": 2.68, "r2SCAN": 1.85}, "below_conduction_band_in_HSE06_eV": 5.1}, {"transition": "(0/-1)", "above_valence_band_eV": {"HSE06": 5.46, "r2SCAN": 4.46}, "below_conduction_band_in_HSE06_eV": 2.32}, {"transition": "(-1/-2)", "above_valence_band_eV": {"HSE06": 4.79, "r2SCAN": 3.98}, "below_conduction_band_in_HSE06_eV": 2.99}], "parts_alone": {"As_Si": {"stable_charges_in_HSE06": [1, -1], "charge_transition_levels": [{"transition": "(+1/-1)", "above_valence_band_eV": {"HSE06": 4.39, "PBE0": 4.78, "r2SCAN": 3.46, "r2SCAN_in_the_large_cell": 3.47}, "below_conduction_band_in_HSE06_eV": 3.39}], "levels_of_metastable_charges_between": [{"transition": "(+1/0)", "above_valence_band_eV": {"HSE06": 4.45, "PBE0": 4.84, "r2SCAN": 3.43, "r2SCAN_in_the_large_cell": 3.41}, "below_conduction_band_in_HSE06_eV": 3.34}, {"transition": "(0/-1)", "above_valence_band_eV": {"HSE06": 4.33, "PBE0": 4.72, "r2SCAN": 3.5, "r2SCAN_in_the_large_cell": 3.53}, "below_conduction_band_in_HSE06_eV": 3.45}]}}, "states": [{"method": "HSE06", "charge": 2, "stable_for_fermi_levels_eV": [0.0, 2.83], "net_spin_μB": 0, "structure": "One As lies on a 4-fold site of Si, with 4 O at 1.65 to 1.72 Å. One As lies on a 4-fold site of Si, with 4 O at 1.65 to 1.73 Å. Those two atoms are 3.20 Å apart.", "energy_eV": {"HSE06": -8435.078}, "of_which_Kumagai_Oba_correction_eV": 1.693, "nearest_atoms": ["As -1.29 -0.14 0.94", "As 1.29 0.14 -0.94", "O 2.77 0.42 -0.27", "O -1.75 -1.61 1.52", "O 0.68 1.57 -1.50", "O -1.24 1.01 2.13", "O 1.25 -1.05 -2.10", "O -2.19 0.39 -0.35", "O 0.30 -0.43 0.36"]}, {"method": "HSE06", "charge": 1, "stable_for_fermi_levels_eV": null, "net_spin_μB": 1, "structure": "One As lies on a 4-fold site of Si, with 4 O at 1.71 to 2.01 Å. One As lies on a 4-fold site of Si, with 4 O at 1.67 to 1.68 Å. Those two atoms are 3.16 Å apart. Its largest moments, in μB, are 0.38 on As, 0.26 on O and 0.22 on O.", "energy_eV": {"HSE06": -8432.098}, "of_which_Kumagai_Oba_correction_eV": 0.486}, {"method": "HSE06", "charge": 0, "stable_for_fermi_levels_eV": [2.83, 5.13], "net_spin_μB": 0, "structure": "One O lies between the sites, with 2 As at 1.60 to 2.60 Å, 9 O at 2.68 to 3.29 Å and 1 Si at 2.96 Å. One As lies on a 4-fold site of Si, with 4 O at 1.60 to 1.71 Å. One As lies on a 4-fold site of Si, with 3 O at 1.77 to 1.78 Å. A 2-fold site of O is empty, 1.01 Å from the O, 1.75 Å from the As and 1.68 Å from the As.", "energy_eV": {"HSE06": -8429.417}, "of_which_Kumagai_Oba_correction_eV": 0, "nearest_atoms": ["O 0.00 -0.82 0.50", "As -1.34 0.02 0.75", "As 1.12 0.79 -1.21", "O -2.54 -1.00 1.34", "O -1.27 1.33 1.84", "O -2.16 0.72 -0.59", "O 2.84 0.87 -0.76", "O 1.25 -0.54 -2.38", "O 1.15 2.10 -2.40"], "next_state_found": {"method": "HSE06", "higher_by_eV": {"HSE06": 0.08}, "net_spin_μB": 0, "structure": "One O lies between the sites, with 1 Si at 1.60 Å and 1 As at 1.78 Å. One As lies 0.39 Å from a 4-fold site of Si, with 3 O at 1.77 to 1.78 Å. One As lies on a 4-fold site of Si, with 4 O at 1.62 to 1.71 Å. A 2-fold site of O is empty, 1.28 Å from the O, 1.24 Å from the As and 3.70 Å from the As."}}, {"method": "HSE06", "charge": -1, "stable_for_fermi_levels_eV": null, "net_spin_μB": 1, "structure": "One O lies between the sites, with 1 Si at 1.71 Å and 1 As at 1.82 Å. One O lies between the sites, with 1 As at 1.71 Å, 1 Si at 1.84 Å and 1 O at 2.32 Å. One As lies 0.33 Å from a 4-fold site of Si, with 3 O at 1.77 to 1.78 Å. One As lies 0.87 Å from a 4-fold site of Si, with 4 O at 1.71 to 1.85 Å. A 2-fold site of O is empty, 1.24 Å from the O, 1.11 Å from the O and 3.86 Å from the As. A 2-fold site of O is empty, 3.65 Å from the O, 1.80 Å from the O and 1.31 Å from the As. The two empty sites are 2.62 Å apart. Its largest moments, in μB, are 0.42 on As, 0.21 on O and 0.20 on O.", "energy_eV": {"HSE06": -8423.955}, "of_which_Kumagai_Oba_correction_eV": 0.208}, {"method": "HSE06", "charge": -2, "stable_for_fermi_levels_eV": [5.13, 7.78], "net_spin_μB": 0, "structure": "One O lies between the sites, with 2 Si at 1.69 to 1.80 Å. One As lies 0.38 Å from a 4-fold site of Si, with 3 O at 1.77 to 1.79 Å. One As lies between the sites, with 4 O at 1.73 to 2.23 Å. A 4-fold site of Si is empty, 2.82 Å from the O, 2.73 Å from the As and 1.13 Å from the As. A 2-fold site of O is empty, 3.99 Å from the O, 1.26 Å from the As and 2.68 Å from the As. The two empty sites are 1.62 Å apart.", "energy_eV": {"HSE06": -8419.165}, "of_which_Kumagai_Oba_correction_eV": 1.087, "nearest_atoms": ["O 2.72 0.12 0.45", "As -2.27 0.32 -1.13", "As 0.73 -0.75 0.90", "O 0.13 0.84 1.61", "O 0.74 -0.31 -0.78", "Si 2.41 0.15 -1.21", "O -1.04 -1.43 0.92", "O -3.60 -0.39 -0.20", "O -3.19 1.60 -1.95", "O -2.40 -0.86 -2.46", "Si 4.52 -0.02 0.33", "O 4.15 0.25 -1.27"]}], "search": {"charges_tried": [-4, -3, -2, -1, 0, 1, 2], "r2SCAN_relaxations_in_the_small_cell": 357, "r2SCAN_relaxations_in_the_main_cell": 54, "HSE06_relaxations": 24}, "host_crystal": {"lattice": "relaxed in r²SCAN", "primitive_cell_Å": ["4.9208 0.0000 0.0000", "-2.4604 4.2615 0.0000", "0.0000 0.0000 5.4165"], "atoms_Å": ["Si 2.3079 0.0000 3.6110", "Si -1.1539 1.9987 1.8055", "Si 1.3064 2.2628 0.0000", "O -1.0889 3.1153 2.9720", "O 0.3069 1.7608 1.1665", "O 0.7820 3.6469 4.7775", "O 3.2424 0.6146 2.4444", "O 1.3715 1.1462 4.2499", "O 2.7673 2.5007 0.6389"], "static_permittivity_in_r2SCAN_xx_yy_zz": [4.4, 4.4, 4.6], "supercells": {"small": {"atoms": 72, "nearest_image_Å": 10.1}, "main": {"atoms": 144, "nearest_image_Å": 13, "matrix": [[-2, 1, 0], [-2, -3, 0], [2, 1, 2]], "k_point": [0.23, -0.23, -0.25]}, "large": {"atoms": 288, "nearest_image_Å": 16.9}}}, "notes_on_the_results": {"notes_with_values_in_HSE06_unless_they_name_another_method": ["As_Si–As_Si(0) has more of the host's atoms off their sites than at +2, so its further carriers may be held by the rearranged host as much as by the defect.", "As_Si–As_Si(-2) has more of the host's atoms off their sites than at +2, so its further carriers may be held by the rearranged host as much as by the defect."]}, "run_times": ["search of many r²SCAN relaxations, four at a time, in the small cell, 9 runs (72 atoms): 590 to 1,570 s each on 16 vCPUs (AMD EPYC).", "r²SCAN relaxation, in the main cell, 55 runs: 29 to 257 s each on 8 vCPUs (AMD EPYC, Intel Xeon).", "HSE06 band edges, in the primitive cell (9 atoms): 14 s on 32 vCPUs (AMD EPYC).", "r²SCAN band edges, in the primitive cell, 2 runs (9 atoms): 5 to 16 s each on 32 vCPUs (AMD EPYC).", "HSE06 relaxation, in the main cell, 25 runs: 5 to 13 s each on one H100.", "r²SCAN relaxation, in the large cell: 27 s on 32 vCPUs (AMD EPYC).", "r²SCAN relaxation, in the large cell, 3 runs: 5 to 7 s each on one H100.", "PBE0 relaxation, in the main cell, 4 runs: 5 to 6 s each on one H100.", "PBE0 band edges, in the primitive cell (9 atoms): 12 s on 32 vCPUs (AMD EPYC)."]}